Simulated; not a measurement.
{"formula": "AgInSe2", "space_group": "I-42d", "property": "Seebeck coefficient against doping and temperature", "of": {"carriers": "holes"}, "method": {"name": "Boltzmann equation at a constant relaxation time, on HSE06's bands with spin–orbit coupling, as our own script fitted them to its levels and r²SCAN's", "program": "The DFT code and BoltzTraP2 26.3.1", "known_error": "In our tests on 16 doped crystals with gaps under 1 eV in r²SCAN, it missed 66 measured coefficients by 20 μV/K in the median, and nine in ten by under 70."}, "notes": ["BoltzTraP2 interpolated the bands from 123 k-points that symmetry leaves distinct, and misses further points near the edges by about 1 meV.", "Each mass is that of one parabolic band with as many holes and the same conductivity or Seebeck coefficient.", "The values without an axis are for grains of all orientations side by side.", "While one sign of carrier conducts, the coefficient depends on how the relaxation time changes with energy, and not on its length. The second set of values has scattering in proportion to the density of states, which in doped crystals missed measurements by more, nearly always falling short, and sometimes had the wrong sign.", "Doping only moves the Fermi level in the static crystal's bands, which is crude at 10²¹ per cm³. Phonon drag and polarons are left out, and whether the crystal can be so doped or so heated isn't calculated.", "The remaining notes are on the crystal's structure and ground state.", "r²SCAN+rVV10 puts Cu's and Ag's filled d levels too high, so such a compound's gap is typically 0.6 to 1.1 eV too narrow, and can close."], "caution": "Some of these results are doubtful; see the notes after them.", "values": {"net_doping_per_cm3": [1e+18, 1e+19, 1e+20, 1e+21], "seebeck_coefficient_microvolt_per_K": {"300 K": [428, 244, 118, 49], "600 K": [578, 384, 213, 95], "900 K": [614, 467, 281, 131]}, "seebeck_coefficient_with_scattering_by_density_of_states_microvolt_per_K": {"300 K": [325, 144, 40, 13], "600 K": [455, 263, 105, 29], "900 K": [-68, 332, 164, 49]}, "seebeck_coefficient_by_axis_microvolt_per_K": {"a": {"300 K": [460, 273, 127, 48], "600 K": [593, 397, 218, 93], "900 K": [617, 472, 283, 129]}, "c": {"300 K": [395, 212, 103, 51], "600 K": [555, 362, 204, 98], "900 K": [608, 459, 278, 135]}}, "conductivity_over_relaxation_time_1e18_per_ohm_m_s": {"300 K": [0.052, 0.49, 3.8, 29], "600 K": [0.039, 0.38, 3.5, 28], "900 K": [0.034, 0.32, 3.1, 26]}, "conductivity_over_relaxation_time_by_axis_1e18_per_ohm_m_s": {"a": {"300 K": [0.039, 0.39, 3.7, 28], "600 K": [0.035, 0.35, 3.4, 27], "900 K": [0.032, 0.31, 3.0, 25]}, "c": {"300 K": [0.078, 0.68, 4.0, 31], "600 K": [0.045, 0.44, 3.7, 29], "900 K": [0.037, 0.35, 3.3, 27]}}, "undoped_seebeck_coefficient_microvolt_per_K": {"600 K": -557, "900 K": -378}, "undoped_seebeck_coefficient_with_scattering_by_density_of_states_microvolt_per_K": {"600 K": -756, "900 K": -499}, "undoped_seebeck_coefficient_by_axis_microvolt_per_K": {"a": {"600 K": -572, "900 K": -383}, "c": {"600 K": -530, "900 K": -370}}, "undoped_conductivity_over_relaxation_time_1e18_per_ohm_m_s": {"600 K": 0.0005, "900 K": 0.018}, "undoped_conductivity_over_relaxation_time_by_axis_1e18_per_ohm_m_s": {"a": {"600 K": 0.00049, "900 K": 0.018}, "c": {"600 K": 0.00053, "900 K": 0.019}}, "undoped_carriers_of_each_sign_per_cm3": {"600 K": 1800000000000000.0, "900 K": 7.5e+16}, "fermi_level_below_the_valence_band_top_eV": {"300 K": [-0.06, 0.01, 0.1, 0.3], "600 K": [-0.2, -0.08, 0.06, 0.28], "900 K": [-0.37, -0.19, 0.0, 0.25]}, "conductivity_mass_in_electron_masses": {"300 K": [0.54, 0.58, 0.74, 0.97], "600 K": [0.73, 0.74, 0.81, 1.0], "900 K": [0.86, 0.87, 0.91, 1.1]}, "seebeck_mass_in_electron_masses": {"300 K": [0.6, 0.65, 0.95, 1.7], "600 K": [0.96, 0.99, 1.2, 1.7], "900 K": [1.3, 1.3, 1.4, 1.7]}, "highest_power_factor_over_relaxation_time_1e10_W_per_m_K2_s": {"300 K": 7.0, "600 K": 25, "900 K": 45}, "doping_at_that_power_factor_per_cm3": {"300 K": 1e+21, "600 K": 1e+21, "900 K": 1e+21}, "seebeck_coefficient_at_that_power_factor_microvolt_per_K": {"300 K": 49, "600 K": 95, "900 K": 131}, "with_a_coefficient_of_at_least_100_microvolt_per_K": {"highest_power_factor_over_relaxation_time_1e10_W_per_m_K2_s": {"300 K": 6.0, "600 K": 25}, "doping_at_that_power_factor_per_cm3": {"300 K": 2e+20, "600 K": 9e+20}, "seebeck_coefficient_at_that_power_factor_microvolt_per_K": {"300 K": 101, "600 K": 101}}, "gap_of_these_bands_eV": 0.9}, "structure": {"cell": {"a": 6.124, "c": 11.774}, "sites": [["Ag", "4a", 0, 0, 0], ["In", "4b", 0, 0, 0.5], ["Se", "8d", 0.2556, 0.25, 0.125]], "relaxed_in": "r²SCAN+rVV10", "starting_structure": "a measured one from the Crystallography Open Database"}, "ground_state": {"method": "r²SCAN+rVV10", "program": "dft", "energy_above_hull_meV_per_atom": 0, "magnetic_order": "none"}, "notes_on_the_results": {"notes": ["The bands are r²SCAN's, corrected by a fit to HSE06's own levels at 35 k-points. Near the edges the fit misses a point that is left out of it by about 6 meV, on average.", "The bands have a gap of 0.90 eV, against a gap of 0.37 eV in r²SCAN with spin–orbit coupling. HSE06 was made self-consistent on a thin k-mesh, which can widen a narrow gap by about 0.05 eV.", "Within 0.3 eV of their top, the valence bands have maxima at Γ (one valley) and at Γ (one valley, 0.12 eV lower).", "The undoped crystal's own electrons and holes change the coefficient by 10 μV/K or more up to 10¹⁸ per cm³ at 900 K, and the second set's often at heavier doping and lower temperature too. Those values hang on the gap, and on giving electrons and holes the same relaxation time.", "The undoped values hang on the gap, and the coefficient above all on the assumption that electrons and holes have the same relaxation time. At 600 and 900 K they hold only for a perfect crystal, since a real one's defects can outnumber so few carriers. At 300 K the gap is too wide for the sums to give them.", "The highest power factor is sought among the dopings of 10¹⁷ to 10²¹ per cm³ that give the coefficient the carriers' own sign, and leave the Fermi level within 0.5 eV of the gap. At 300, 600 and 900 K it is still rising at one of those limits. At 300 and 600 K its coefficient is under 100 μV/K in size, so the carriers' own conduction of heat would leave a poor thermoelectric."]}, "run_times": {"this_property": ["r²SCAN single point, 2 runs (8 atoms): 12 s (75 k-points) and 18 s (200 k-points) on 4 vCPUs (AMD EPYC).", "r²SCAN single point with band energies, 2 runs (8 atoms, 5×5×5 k-mesh): 8 s (bands at 3 k-points) and 47 s (bands at 70 k-points) on 4 vCPUs (AMD EPYC).", "r²SCAN+SOC single point with band energies, 7 runs (8 atoms, 5×5×5 k-mesh): from 19 s (bands at 5 k-points) to 69 s (bands at 67 k-points) on 16 vCPUs (AMD EPYC), summing to 4.0 min.", "Gaussian-process model of a hybrid's correction to the bands, 3 runs: 1 to 2 s each on 4 vCPUs (AMD EPYC), summing to 5 s.", "HSE06+SOC single point with band energies, 2 runs (8 atoms, 16 k-points, light settings): 4.5 min (bands at 12 k-points) and 6.9 min (bands at 18 k-points) on 16 vCPUs (AMD EPYC).", "BoltzTraP2, band interpolation and Boltzmann transport (8 atoms, 10 bands, 123 irreducible k-points): 10 s on 4 vCPUs (AMD EPYC).", "BoltzTraP2, band interpolation and search for valleys (8 atoms, 10 bands, 123 irreducible k-points): 10 s on 4 vCPUs (AMD EPYC).", "Together these used 4.2 vCPU-hours."]}}